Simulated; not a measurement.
{"formula": "AlGeI", "space_group": "Cmcm", "property": "spin–orbit splittings at the band edges", "method": {"name": "r²SCAN with spin–orbit coupling", "program": "dft", "known_error": "In our tests on 11 semiconductors with no atom heavier than tellurium, r²SCAN's split-off energies were typically 5% under the measured ones (in Carrier and Wei, arXiv:cond-mat/0403409), while its gaps are usually too narrow, and its spin splittings have had only one test against measurement (Sakano et al., arXiv:1205.3005)."}, "notes": ["The bands, and so the gap, were made self-consistent with spin–orbit coupling, with no atom moved.", "The crystal has an inversion, which with time reversal keeps every level twofold, so no band's spins are split.", "Coordinates of k are in the reciprocal axes of the conventional cell."], "caution": "The crystal's structure or ground state is in some doubt; see the notes after the results.", "structure": {"cell": {"a": 4.281, "b": 21.168, "c": 4}, "sites": [["Al", "4c", 0, 0.0912, 0.25], ["Ge", "4c", 0, 0.5347, 0.25], ["I", "4c", 0, 0.8222, 0.25]], "relaxed_in": "r²SCAN+rVV10", "starting_structure": "a calculated one from the Alexandria database"}, "values": {"r²SCAN_gap_without_the_coupling_eV": 0.69, "r²SCAN_gap_with_the_coupling_eV": 0.67, "valence_top_at": "zone-boundary point k = (0, 1, 0)", "conduction_bottom_at": "zone-boundary point k = (0, 1, 0)", "valence_spin_splitting_meV": 0, "valence_spin_splitting_coefficient_α_eV_Å": 0, "conduction_spin_splitting_meV": 0, "conduction_spin_splitting_coefficient_α_eV_Å": 0}, "ground_state": {"method": "r²SCAN+rVV10", "program": "dft", "energy_above_hull_meV_per_atom": 24, "magnetic_order": "none"}, "notes_on_the_results": {"notes": ["Without the coupling, neither edge is a threefold level that lies clear of the other bands, so no split-off energy is given.", "The remaining notes are on the crystal's structure and ground state.", "The crystal's relaxation began in space group P-1 with 6 atoms in the primitive cell, and ended within 0.03 Å of the higher symmetry of space group Cmcm.", "At its size, the gap in r²SCAN+rVV10 is typically 20 to 40% too narrow, by our tests, and can be under half the real one."]}, "run_times": {"this_property": ["r²SCAN single point, 2 runs (6 atoms): 9 s (60 k-points) and 17 s (210 k-points) on 4 vCPUs (Intel Xeon).", "r²SCAN single point with band energies (6 atoms, 140 k-points, bands at 191 k-points): 4 s on 16 vCPUs (AMD EPYC).", "r²SCAN single point with band energies (6 atoms, 140 k-points, bands at 37 k-points): 16 s on 4 vCPUs (Intel Xeon).", "r²SCAN+SOC single point with band energies (6 atoms, 80 k-points, with a search for the band edges over many further k-points): 10 s on 16 vCPUs (Intel Xeon).", "Together these used 6.5 vCPU-minutes."]}}